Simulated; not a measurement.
{"property": "XPS core-level shifts at a defect", "host": "germanium", "formula": "Ge", "space_group": "Fd-3m", "defect": "an interstitial H next to an interstitial H", "symbol": "H_i–H_i(0)", "charge": 0, "series": ["Core-level shifts of the host's atoms around an interstitial guest next to an interstitial H in germanium"], "method": "Every value is calculated by DFT, and not measured, in the plane-wave PAW program VASP 6.6.1. The cell has 216 sites, on the measured lattice (at 298 K, doi:10.1107/S0021889875010965), with one mean-value k-point, a cutoff of 410 eV, a finer grid for the density than usual and the PAW files Ge_GW and H. The Ge that gets a hole has Ge_d_GW instead, whose d shell is in the valence, both with the hole and without, but not in the relaxation or the table of atoms. The start is the lowest state of this charge in an earlier search of many sites, shapes and spins, in r²SCAN and HSE06. Its relaxation is in the meta-GGA r²SCAN, as a closed shell. That state's bonds, charges and core levels are used to choose at most three atoms, within 5.5 Å of the defect. On that structure, r²SCAN, the screened hybrid HSE06 and the GGA PBEsol give each one's binding energy as the difference of two total energies (ΔSCF), without and with a whole core hole. Its electron leaves the cell, the valence electrons relax, and the atoms and the other core electrons are held. The hole has no spin, and there is no spin–orbit coupling. Such an energy holds a constant of the PAW file, so only its shift is given, from a reference in the same supercell. Our own code aligns each cell with the perfect one by its far atoms' core levels, and takes out the potential of a charged defect's images, as Kumagai and Oba's point charges (Phys. Rev. B 89, 195205) in the crystal's calculated static permittivity. Bader charges are from critic2, with the smooth valence density summed in the whole density's basins, so they can differ from all-electron ones. The warm-ups start from neutral atoms' density, which in a charged cell draws a harmless warning from VASP's mixer (BRMIX).", "definitions": "A positive shift is to a higher binding energy. It's that between two peaks of one sample, with one Fermi level, in the limit of few defects. A defect that moves the Fermi level also moves all the peaks together, which isn't counted. A charged defect's own potential is counted, with no screening by free carriers or by a nearby defect of the other sign. The initial-state part is from the Kohn–Sham core level in the ground state, and the screening part is the rest, which is negative where the electrons screen the hole better than at the reference. The final state is the one that an SCF with a closed shell reached, and there are no satellites, widths or intensities. Few atoms lie beside a dilute defect, so a shift doesn't show that its peak could be seen. A small v is a vacancy.", "lab_check": "This method missed its lab check, whose mark was a mean miss of 25%. On 36 shifts of a host's atom with one or two known bonds changed, r²SCAN's mean miss was 0.63 eV, or 56% of the measured shifts' mean size (59% in HSE06 and 52% in PBEsol). Of the 34 that were measured at 0.3 eV or more, it gave 33 the right sign and 1 almost no shift, but it gave the smaller shift of Si–H in silicon the wrong sign. All are lines of O, C, Si, Ge or As, so no metal's line was checked, and none was measured at a lone defect in a bulk crystal. They are of the same bond at a surface, at an interface or in a film, where its strain, screening and charge differ. Our shift was too large in 13 of the 14 where our defect was charged (mostly O–H), and too small in 15 of the 22 where it was neutral. On 6 shifts between two forms of a guest, mostly in heavily doped or implanted samples, r²SCAN's mean miss was 2.55 eV (89%), with every sign right. Most of that miss is from two shifts in SiO₂ between forms of opposite charge, which it made about 2.5 times too large.", "known_error": "In our tests in r²SCAN, a cell about twice as large moved 35 shifts at 16 charged defects by a mean 0.02 eV (1.5% of their mean size) and at most 0.08, and 12 shifts at 6 neutral ones by a mean 0.04 eV (6%) and at most 0.15, at a deep defect in silicon. A cutoff of 600 eV with harder PAW files for the light elements moved 20 shifts by a mean 0.01 eV (0.7%). Like atoms' core levels in the perfect cells differ by up to 0.04 eV, and mostly by under 0.01, so a shift of under 0.1 eV means little. Searching 61 defects again, with three times the random moves, found a lower state at 7 of their 183 stable charges (4%).", "notes": ["H has no core level.", "With one k-point, atoms that should be alike beside a deep defect in silicon can differ in their places and shifts, and the most shifted of them is the one given. This host's narrow gap probably gives it the same error."], "lines": [{"line": "Ge 2p", "atom": "Ge20", "which": "of the Ge at and around the defect, the one with the largest initial-state shift, which is on or near a site of its own, 4.8 Å from the nearest part of the defect", "neighbours_in_r²SCAN": "4 Ge at 2.44 to 2.45 Å", "Bader_charge_in_r²SCAN_e": -0.01, "against": "the line of Ge in the perfect crystal", "shift_eV": {"r²SCAN": -0.03, "HSE06": -0.03, "PBEsol": -0.02}, "agreement_between_methods": "The three methods agree that it's within 0.1 eV of zero. They span 0.01 eV.", "parts_in_r²SCAN_eV": {"initial_state": -0.02, "screening": -0.01}, "alignment_and_images_included_in_r²SCAN_eV": 0.01, "reference_sites_in_r²SCAN": [{"neighbours": "4 Ge at 2.45 Å", "Bader_charge_e": 0.0}]}], "structure_in_r²SCAN": {"shape": "One H lies between the sites, with 1 H at 0.75 Å and 3 Ge at 2.25 to 2.48 Å. One H lies between the sites, with 1 H at 0.75 Å and 4 Ge at 2.30 to 2.67 Å. Those two atoms are 0.75 Å apart.", "largest_force_eV_per_Å": 0.02, "triplet_above_the_closed_shell_at_this_structure_and_k_point_eV": 0.69, "nearest_and_most_shifted_atoms": {"columns": "atom, x, y and z (Å from the defect's middle), Bader charge (e), and initial-state shift (eV; Ge 2p) from its own site in the perfect crystal, or for one of the defect's own atoms from its reference. The initial-state shifts of Ge are rough here, with the d shell frozen, which has moved them by up to 0.6 eV, or more than their size", "rows": ["H1 0.055 -0.368 -0.050 -0.06 –", "H2 -0.054 0.369 0.050 -0.06 –", "Ge3 1.452 -1.441 -1.454 +0.02 +0.03", "Ge4 -1.439 1.436 -1.451 +0.03 +0.02", "Ge5 1.450 1.435 1.438 +0.03 +0.02", "Ge6 -1.440 -1.440 1.439 +0.03 +0.02", "Ge7 0.005 2.847 -0.006 +0.00 +0.03", "Ge8 0.003 -2.852 -0.005 +0.00 +0.02", "Ge9 -2.843 -0.004 -0.005 +0.01 -0.01", "Ge10 0.004 -0.005 2.842 +0.01 -0.01", "Ge11 2.851 -0.003 -0.006 +0.01 +0.00", "Ge12 0.005 -0.002 -2.852 +0.01 +0.00", "Ge13 -1.412 4.249 1.412 +0.00 +0.00", "Ge14 1.424 -4.252 1.411 +0.00 +0.00", "Ge15 -1.413 -4.252 -1.425 +0.00 +0.00", "Ge16 1.425 4.250 -1.426 +0.00 +0.00", "Ge17 2.855 -2.857 -2.856 -0.01 -0.03", "Ge18 -2.846 2.846 -2.854 -0.01 -0.04", "Ge19 2.852 2.845 2.845 -0.01 -0.04", "Ge20 -2.844 -2.852 2.843 -0.01 -0.05"]}, "primitive_cell_Å": ["0.0000 2.8289 -2.8289", "-2.8285 -2.8288 0.0000", "0.0000 2.8289 2.8289"], "supercell_matrix": [[3, 6, 3], [3, 0, 3], [3, 0, -3]], "nearest_image_Å": 17}, "run_times": ["r²SCAN relaxation in VASP, with core levels and a triplet's single point (218 atoms): 1,418 s on 16 vCPUs (AMD EPYC).", "r²SCAN relaxation of the perfect cell in VASP, with core levels (216 atoms): 403 s on 16 vCPUs (AMD EPYC).", "r²SCAN single points without a core hole and with each, in VASP, from a semilocal warm-up, 2 runs (216 to 218 atoms): 761 to 1,184 s each on 16 vCPUs (AMD EPYC).", "HSE06 single point without a core hole, in VASP, from a semilocal warm-up, 3 runs (216 to 218 atoms): 1,335 to 2,029 s each on 16 vCPUs (AMD EPYC, Intel Xeon).", "HSE06 single point with a core hole, in VASP, from a semilocal warm-up, 2 runs (216 to 218 atoms): 1,995 to 2,084 s each on 16 vCPUs (AMD EPYC).", "PBEsol single points without a core hole and with each, in VASP, from a semilocal warm-up, 2 runs (216 to 218 atoms): 379 to 605 s each on 16 vCPUs (AMD EPYC).", "PBEsol single point without a core hole, in VASP, from a semilocal warm-up (216 atoms): 180 s on 16 vCPUs (AMD EPYC).", "r²SCAN single point in VASP, and its Bader charges in critic2, 2 runs (216 to 218 atoms): 734 to 897 s each on 16 vCPUs (AMD EPYC)."]}